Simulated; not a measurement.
{"formula": "SrAuNpTe3", "space_group": "Cmcm", "property": "effective masses", "method": {"name": "r²SCAN+rVV10 without spin–orbit coupling or phonons, as the bare bands' conductivity masses, averaged over each edge's carriers at 300 K", "program": "The DFT code and BoltzTraP2 26.3.1", "known_error": "We have no test on magnets or on f bands, whose masses depend strongly on the functional."}, "notes": ["A carrier's mass is the harmonic mean over directions.", "The distance to the next band is the least at one k-point, among the states within 0.1 eV of the edge.", "The moments are held in their order, which a real crystal may have lost at 300 K. Another order, even of nearly the same energy, can halve or double a heavy mass.", "In reality an actinide's 5f bands are much changed by spin–orbit coupling and by correlation, which are left out, so the figures for any edge that is made of them are only a rough guide.", "The remaining notes are on the crystal's structure and ground state.", "A partly filled 5f shell has several states in r²SCAN, and a calculation can end in one that is up to 0.1 eV per atom above the lowest, with another gap and another ranking of the magnetic orders.", "The ground state's moments on neptunium are the spins alone, without the orbital moments that spin–orbit coupling brings. The real moments on neptunium, and their order, may be quite different, or they may vanish.", "Spin–orbit coupling, which is left out, splits the 5f bands of neptunium, and may change the band gap markedly.", "With moments on an open 5f shell, the gap in r²SCAN+rVV10 was typically one to two thirds of HSE06's in our tests, both without spin–orbit coupling, which may narrow them.", "r²SCAN+rVV10 can choose the wrong magnetic order, or give one to a crystal that really has none."], "caution": "The crystal's structure or ground state is in some doubt; see the notes after the results.", "structure": {"cell": {"a": 4.393, "b": 14.81, "c": 11.468}, "sites": [["Sr", "4c", 0, 0.2393, 0.25], ["Au", "4c", 0, 0.531, 0.25], ["Np", "4a", 0, 0, 0], ["Te", "4c", 0, 0.9109, 0.25], ["Te", "8f", 0, 0.3535, 0.561]], "relaxed_in": "r²SCAN+rVV10", "starting_structure": "a calculated one from the Alexandria database"}, "values": {"electron_mass_mₑ": 0.88, "electron_masses_by_direction_mₑ": {"along a": 0.52, "along b": 1.1, "along c": 1.8}, "electron_density_of_states_mass_mₑ": 1.3, "effective_density_of_conduction_states_at_300_K_per_cm3": 3.5e+19, "distance_to_the_next_conduction_band_of_its_spin_eV": 0.0, "hole_mass_mₑ": 0.78, "hole_masses_by_direction_mₑ": {"along b": 0.47, "along c": 1.1, "along a": 1.2}, "hole_density_of_states_mass_mₑ": 0.78, "effective_density_of_valence_states_at_300_K_per_cm3": 1.7e+19, "distance_to_the_next_valence_band_of_its_spin_eV": 0.04}, "ground_state": {"method": "r²SCAN+rVV10", "program": "dft", "energy_above_hull_meV_per_atom": 33, "magnetic_order": "antiferromagnetic", "kind_of_order_is_decided_in_this_method": false}, "notes_on_the_results": {"notes": ["The magnetic cell is twice as large as the crystal's primitive cell. That folds the bands, so the next band can be the same one, brought from another wavevector.", "The remaining notes are on the crystal's structure and ground state.", "The magnetic order is undecided, since the lowest states are too close to rank with confidence.", "The gap depends on the order: in r²SCAN+rVV10 and on the same k-points, another state, with a net moment of 4.0 μB per formula unit, has a gap that is 0.32 eV narrower."]}, "run_times": {"this_property": ["r²SCAN+rVV10 single point with band energies, 7 runs (24 atoms, 80 k-points, spin-polarised): from 8.2 min (bands at 1 k-point) to 18 min (bands at 320 k-points) on 16 vCPUs (Intel Xeon), summing to 87 min.", "BoltzTraP2, band interpolation and Boltzmann transport (24 atoms, 22 bands, 317 irreducible k-points): 14 s on 4 vCPUs (AMD EPYC).", "Together these used 23 vCPU-hours."]}}